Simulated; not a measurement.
{"material": "amorphous Si₈₈H₁₂ at 2.281 g/cm³", "nominal_atomic_percent": {"H": 12.0, "Si": 88.0}, "how_its_cells_were_made": "Learned potentials (NEPs) cooled 6 melts of about 109 atoms (starting temperature 2000 to 2200 K) at 4.7 to 74 K/ps, at the stated density. Of several coolings of each, the amorphous one of lowest energy was annealed by the learned potential PET-MAD. The amorphous ones were 6 from NEP89. VASP, in r²SCAN+rVV10 without spin, then relaxed each glass's atoms at 0 K. Springs hindered gas molecules from forming while it was hot. The density is an input. So fast a quench leaves far more dangling bonds than a real film has, and the composition may really crystallise or unmix.", "cell": "Number 2 of 6. One cell's values scatter about the glass's.", "atoms_in_the_cell": {"H": 12, "Si": 94}, "structure": {"method": "A learned potential's quench, last relaxed in r²SCAN+rVV10 by our DFT code.", "cubic_cell_side_angstrom": 12.452, "positions_angstrom": {"H": [[6.14, 6.82, 3.91], [6.74, 8.35, 10.22], [10.85, 6.49, 6.32], [1.06, 9.55, 10.92], [8.2, 9.3, 6.24], [8.57, 6.94, 8.71], [2.04, 5.51, 8.97], [8.75, 11.82, 9.57], [6.27, 7.62, 7.86], [11.72, 10.69, 7.72], [6.57, 11.05, 6.84], [5.42, 9.12, 6.7]], "Si": [[10.27, 6.56, 2.67], [7.87, 9.09, 3.35], [12.18, 7.78, 8.72], [9.56, 2.14, 2.27], [1.09, 0.57, 1.58], [3.12, 5.7, 2.72], [3.05, 4.62, 8.31], [9.02, 6.65, 11.44], [10.47, 10.07, 11.07], [0.61, 9.58, 3.07], [4.37, 10.97, 11.72], [8.91, 5.54, 1.05], [4.89, 1.79, 10.49], [11.36, 0.99, 6.78], [10.28, 4.53, 8.46], [0.5, 4.45, 6.0], [2.44, 11.83, 6.25], [2.64, 7.79, 6.28], [0.94, 1.53, 3.67], [7.91, 5.88, 5.61], [11.76, 5.93, 7.38], [6.28, 2.56, 1.69], [1.76, 8.38, 11.55], [2.05, 8.39, 8.49], [6.0, 11.0, 1.01], [7.31, 2.92, 7.4], [8.69, 10.05, 7.44], [0.43, 1.65, 8.48], [9.57, 3.45, 0.37], [4.19, 7.77, 1.92], [5.9, 0.45, 8.92], [1.13, 5.72, 4.06], [3.87, 5.56, 11.44], [4.66, 4.03, 9.89], [0.01, 7.17, 12.42], [3.12, 9.44, 0.55], [8.32, 10.88, 10.66], [9.24, 7.53, 4.5], [7.65, 12.29, 12.45], [1.39, 12.37, 9.76], [10.95, 9.4, 7.61], [8.04, 0.27, 4.74], [7.63, 9.28, 1.02], [4.3, 4.56, 4.42], [3.14, 2.45, 4.13], [0.32, 12.35, 5.29], [4.87, 10.77, 9.4], [4.33, 11.71, 2.62], [5.45, 6.44, 0.45], [4.49, 8.98, 5.54], [4.2, 11.15, 4.86], [8.15, 1.09, 8.53], [1.84, 3.01, 7.27], [6.14, 6.3, 7.16], [6.72, 4.52, 4.06], [3.11, 0.58, 11.33], [10.98, 7.8, 10.77], [9.11, 4.05, 6.47], [7.68, 2.33, 3.59], [11.69, 0.78, 0.22], [6.66, 1.85, 11.99], [5.52, 1.5, 6.87], [7.06, 7.76, 11.81], [11.46, 2.78, 3.41], [3.52, 7.64, 10.24], [9.63, 12.41, 1.27], [2.61, 10.75, 8.41], [11.69, 3.12, 11.98], [3.93, 5.79, 6.45], [11.5, 8.37, 1.74], [9.91, 1.25, 10.06], [0.34, 4.9, 0.53], [0.84, 7.92, 4.75], [11.92, 4.93, 2.69], [4.26, 1.58, 2.3], [11.64, 12.05, 10.66], [8.55, 5.61, 9.48], [9.22, 11.2, 3.39], [9.18, 12.38, 6.8], [2.68, 2.01, 0.67], [6.13, 12.01, 5.77], [11.02, 3.05, 5.63], [2.16, 10.97, 1.97], [11.41, 2.94, 9.68], [8.41, 2.88, 10.92], [6.7, 4.92, 1.74], [6.99, 9.68, 9.2], [9.93, 9.96, 0.87], [5.67, 8.23, 3.72], [6.58, 4.65, 8.76], [11.41, 10.72, 4.24], [11.13, 8.69, 5.41], [3.3, 1.57, 6.25], [2.61, 4.45, 0.7]]}}, "density": {"method": "It's an input.", "g_per_cm3": 2.28}, "pressure": {"method": "The static pressure at that density, in r²SCAN+rVV10 by our DFT code.", "known_error": "It was within 1.5 GPa of VASP's in 19 films. It depends on the quench, and isn't a prediction of a deposited film's stress.", "gpa": 1.5}, "thermal_conductivity": {"method": "Calculated by the harmonic theory of Allen and Feldman, in r²SCAN+rVV10 without spin, by our plane-wave PAW DFT code. That relaxed the cell's atoms again at its volume, to 0.003 eV/Å, and found its force constants by perturbation theory, at 500 eV and the k-point (¼, ¼, ¼). They were interpolated to 4×4×4 wavevectors. The long-ranged forces of the Born charges are left out in this cell, where the filled and empty levels at that k-point, which may be a defect's, lie within 0.5 eV, and the levels there are smeared by 0.05 eV. A mode's diffusivity sums its couplings to the others by the heat flux, and we gave that sum's delta function a Gaussian's standard deviation of 1.2 meV, which is four spacings of the lower half of the modes. The modes have Bose–Einstein statistics, and the structure is frozen at every temperature. Anharmonicity, the long free paths of sound waves, any electrons' heat and a film's interfaces are left out.", "known_error": "It failed its check, and can read far too low. For 17 films of silicon nitride, silicon and carbon at room temperature, it gave a median 0.7 of the measured value, and 0.4 to 1.0 for eight in ten. It told them apart no better than one constant does. Hydrogenated silicon came out at a third of the measured value, and a bulk diamond-like carbon at under a tenth. Three carbon films read 0.8 to 1.5 at room temperature, and 0.4 to 0.9 at 100 K.", "cautions": ["Some of these results are doubtful; see the notes after them."], "at_300_k_w_per_m_k": 0.768, "along_x_y_and_z_at_300_k_w_per_m_k": [0.862, 0.737, 0.704], "by_temperature_w_per_m_k": {"100 K": 0.463, "150 K": 0.606, "200 K": 0.688, "250 K": 0.737, "300 K": 0.768, "400 K": 0.802, "500 K": 0.819, "600 K": 0.828}, "notes_on_the_results": {"cautions": ["In this cell, halving or doubling the Gaussian changes the value at 300 K by 11%.", "In this cell, halving or doubling the Gaussian changes the value at 100 K by 17%."]}}, "run_times": ["r²SCAN+rVV10 relaxation, perturbation theory and Allen–Feldman sums in our DFT code (106 atoms): 1,621 s on 16 vCPUs (AMD EPYC)."]}